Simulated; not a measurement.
{"formula": "BiGaV2O8", "space_group": "P-3m1", "property": "infrared spectrum", "method": {"name": "r²SCAN, from the harmonic vibrations at Γ and the Born charges", "program": "dft", "known_error": "In our tests of r²SCAN on 200 measured infrared and Raman lines of 41 crystals, half of the frequencies were within 1.6% and nine in ten within 7%, soft ones worst, but no intensity was compared with a measurement."}, "notes": ["By symmetry, the optical modes are 4A1g + 5Eg, seen in Raman spectra alone; 5A2u + 6Eu, seen in infrared spectra alone; and A1u + A2g, seen in neither.", "Only a few kinds of bond are examined in naming a mode's motion, so it may also stretch others.", "The lines are at their harmonic, transverse frequencies, and a negative one is imaginary. Stability away from Γ wasn't calculated. Intensities are areas, averaged over directions and for a mole of the formula as it's written. A relative one has the largest as 100, and is null where symmetry forbids the line. Brackets give the direction of the field that is absorbed. Only the main shares of the kinetic energy are given.", "The values leave out spin–orbit coupling.", "The remaining notes are on the crystal's structure and ground state.", "With spin–orbit coupling a gap in r²SCAN is usually too narrow, so it needn't be nearer the real one than the gap without."], "caution": "Some of these results are doubtful; see the notes after them.", "values": {"infrared_active_lines": 11, "strongest_line_cm-1": null, "as_calculated_for_the_unstable_structure": {"strongest_line_cm-1": 759, "its_intensity_km_per_mol": 7783, "total_intensity_km_per_mol": 13223, "highest_polar_longitudinal_frequency_cm-1": 990, "lines": [{"frequency_cm-1": -47, "symmetry": "Eu (⊥ c)", "relative_intensity": 0, "raman_active": false, "kinetic_energy": "O 42%, Bi 42%"}, {"frequency_cm-1": 76, "symmetry": "A2u (∥ c)", "relative_intensity": 7, "raman_active": false, "kinetic_energy": "Bi 49%, O 29%, V 22%"}, {"frequency_cm-1": 100, "symmetry": "A2g", "relative_intensity": null, "raman_active": false, "kinetic_energy": "O 100%", "motion": "turns VO₄ groups"}, {"frequency_cm-1": 144, "symmetry": "Eu (⊥ c)", "relative_intensity": 8, "raman_active": false, "kinetic_energy": "O 69%, Bi 15%", "motion": "turns VO₄ groups"}, {"frequency_cm-1": 150, "symmetry": "A1u", "relative_intensity": null, "raman_active": false, "kinetic_energy": "O 100%", "motion": "turns VO₄ groups"}, {"frequency_cm-1": 153, "symmetry": "Eg", "relative_intensity": null, "raman_active": true, "kinetic_energy": "O 86%", "motion": "turns VO₄ groups"}, {"frequency_cm-1": 177, "symmetry": "Eg", "relative_intensity": null, "raman_active": true, "kinetic_energy": "O 74%, V 26%", "motion": "shifts VO₄ groups"}, {"frequency_cm-1": 219, "symmetry": "A1g", "relative_intensity": null, "raman_active": true, "kinetic_energy": "V 68%, O 32%", "motion": "shifts VO₄ groups"}, {"frequency_cm-1": 226, "symmetry": "Eu (⊥ c)", "relative_intensity": 31, "raman_active": false, "kinetic_energy": "Ga 55%, O 40%"}, {"frequency_cm-1": 299, "symmetry": "A2u (∥ c)", "relative_intensity": 0, "raman_active": false, "kinetic_energy": "Ga 62%, O 17%, V 16%"}, {"frequency_cm-1": 320, "symmetry": "Eu (⊥ c)", "relative_intensity": 0, "raman_active": false, "kinetic_energy": "O 98%", "motion": "bends VO₄ groups"}, {"frequency_cm-1": 339, "symmetry": "A2u (∥ c)", "relative_intensity": 9, "raman_active": false, "kinetic_energy": "O 59%, Ga 23%", "motion": "bends VO₄ groups"}, {"frequency_cm-1": 373, "symmetry": "Eg", "relative_intensity": null, "raman_active": true, "kinetic_energy": "O 100%", "motion": "bends VO₄ groups"}, {"frequency_cm-1": 401, "symmetry": "Eu (⊥ c)", "relative_intensity": 2, "raman_active": false, "kinetic_energy": "O 53%, V 41%", "motion": "bends VO₄ groups"}, {"frequency_cm-1": 404, "symmetry": "Eg", "relative_intensity": null, "raman_active": true, "kinetic_energy": "O 73%, V 27%", "motion": "bends VO₄ groups"}, {"frequency_cm-1": 442, "symmetry": "A1g", "relative_intensity": null, "raman_active": true, "kinetic_energy": "O 98%", "motion": "bends VO₄ groups"}, {"frequency_cm-1": 724, "symmetry": "Eg", "relative_intensity": null, "raman_active": true, "kinetic_energy": "O 67%, V 33%", "motion": "stretches V–O antisymmetrically"}, {"frequency_cm-1": 759, "symmetry": "Eu (⊥ c)", "relative_intensity": 100, "raman_active": false, "kinetic_energy": "O 72%, V 27%", "motion": "stretches V–O antisymmetrically"}, {"frequency_cm-1": 867, "symmetry": "A2u (∥ c)", "relative_intensity": 9, "raman_active": false, "kinetic_energy": "O 88%", "motion": "stretches V–O"}, {"frequency_cm-1": 925, "symmetry": "A1g", "relative_intensity": null, "raman_active": true, "kinetic_energy": "O 97%", "motion": "stretches V–O"}, {"frequency_cm-1": 969, "symmetry": "A1g", "relative_intensity": null, "raman_active": true, "kinetic_energy": "O 73%, V 27%", "motion": "stretches V–O antisymmetrically"}, {"frequency_cm-1": 971, "symmetry": "A2u (∥ c)", "relative_intensity": 4, "raman_active": false, "kinetic_energy": "O 81%, V 18%", "motion": "stretches V–O"}]}}, "structure": {"cell": {"a": 5.525, "c": 6.265}, "sites": [["Bi", "1a", 0, 0, 0], ["Ga", "1b", 0, 0, 0.5], ["V", "2d", "1/3", "2/3", 0.2249], ["O", "2d", "1/3", "2/3", 0.9656], ["O", "6i", 0.1581, 0.8419, 0.3005]], "relaxed_in": "r²SCAN", "starting_structure": "a calculated one from the Alexandria database"}, "ground_state": {"method": "r²SCAN", "program": "dft", "energy_above_hull_meV_per_atom": 78, "magnetic_order": "none"}, "notes_on_the_results": {"notes": ["No line or strength counts as a value, since the structure is unstable.", "The Born charges, as means over directions and each element's atoms, are 4.67 for Bi, 4.48 for Ga, 3.89 for V and −2.12 for O. A line's dipole needn't follow from the mean Born charges, since their principal values run from 2.13 to 4.78 for V and from −4.74 to −0.77 for O.", "An imaginary frequency means that in r²SCAN the crystal would distort along that vibration. Moving the atoms along the vibration at 47i cm⁻¹ would lower the space group to Cm or C2, or further, depending on how its components are combined.", "The remaining notes are on the crystal's structure and ground state.", "Without spin–orbit coupling, a wide gap in r²SCAN of an oxide of Bi is typically within about 10% of the measured edge of absorption."]}, "run_times": {"this_property": ["r²SCAN DFPT Γ-point phonons, permittivity and Born charges with their ground state (12 atoms, 4×4×4 k-mesh, further k-points of its own for the field's response): 28 s on 16 vCPUs (Intel Xeon)."]}}